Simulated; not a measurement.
{"formula": "MgZrN2", "space_group": "R-3m", "property": "large polarons", "method": {"name": "r²SCAN, by Fröhlich's model and Feynman's solution of it, from the band masses, the Born charges and the vibrations at Γ", "program": "dft", "known_error": "In our tests on six simple semiconductors and halides, the electrons' coupling lay within 20% of the value that follows from measurements in five (listed by Devreese, arXiv:cond-mat/0004497) and was half of it in CuCl (whose measured phonon we took from memory), and holes, edges of d or f bands and compounds of Pb, Bi or Po weren't tested."}, "notes": ["Masses are in electron masses, at the polar phonons' energy from each band edge, and α is the Fröhlich coupling. The model leaves out short-range forces, which can trap a carrier whatever its α.", "Here k is in the reciprocal vectors of the cell that is given.", "The remaining notes are on the crystal's structure and ground state.", "The gap in r²SCAN is typically 20 to 30% too narrow, by our tests."], "caution": "Some of these results are doubtful; see the notes after them.", "structure": {"cell": {"a": 3.214, "c": 15.383}, "sites": [["Mg", "3a", 0, 0, 0], ["Zr", "3b", 0, 0, 0.5], ["N", "6c", 0, 0, 0.2461]], "relaxed_in": "r²SCAN", "starting_structure": "a calculated one from the Alexandria database"}, "values": {"electron_frohlich_coupling": 0.95, "electron_polaron_binding_meV": 76, "electron_polaron_mass_m_e": 0.48, "hole_frohlich_coupling": null, "hole_polaron_binding_meV": null, "hole_polaron_mass_m_e": null, "mean_longitudinal_polar_phonon_meV": 79}, "ground_state": {"method": "r²SCAN", "program": "dft", "energy_above_hull_meV_per_atom": 11, "magnetic_order": "none"}, "notes_on_the_results": {"notes": ["ε∞ is 7.69 and ε₀ is 49.3, and 1/ε∞ − 1/ε₀, as a mean over directions, is 0.109. The longitudinal polar modes that screen most lie at about 83 meV.", "Electrons, at the zone-boundary point k = (0, 0.5, 1): the conductivity mass is 0.39, and α uses ⟨√m⟩² = 0.43. Summed over the polar modes, α is 0.95, and with a mean phonon of 79 meV the length √(ħ/2mω) is 10.5 Å. The polaron is bound by 76.2 meV, and its mass is 0.48. With the band's anisotropy, the coupling adds to the polaron's mass, to first order, as α = 1.09 would in a round band. By direction and band, the masses run from about 0.28 to 1.5 or more, so one mass stands for them only roughly.", "Holes, at Γ: the conductivity mass is 0.99, and α uses ⟨√m⟩² = 1.3, over 2 bands. Summed over the polar modes, α is 1.64, and with a mean phonon of 79 meV the length √(ħ/2mω) is 6.1 Å. The polaron is bound by 133 meV, and its mass is 1.4. With the band's anisotropy, the coupling adds to the polaron's mass, to first order, as α = 1.88 would in a round band. The bands' mixing, which is left out, would make the polaron heavier. By direction and band, the masses run from about 0.27 to 7.1 or more, so one mass stands for them only roughly. Many carriers would lie further from the edge than the band was followed, so the conductivity mass and the polaron's mass are rough. The band is no ellipsoid, and by a rough estimate its warping could change the polaron's mass by over a fifth. None of these numbers for the holes counts as a value, since in r²SCAN another valley, or a flat stretch of the band, lies within 0.05 eV of their edge, and the model leaves that out.", "Each band within 0.12 eV of an edge is calculated out to 0.4 Å⁻¹ from it, and interpolated smoothly between the calculated directions. The conductivity mass is from the carriers' mean squared speed in those bands, by Boltzmann's weights. Their kT is set to two fifths of the phonons' energy, so that a parabolic band's current would be carried at that energy.", "For the coupling and the range of masses, a band is taken as a parabola in each direction, which understates α and the polaron's mass where it flattens further out. Where it doesn't reach the phonons' energy, the parabola is fitted where it comes nearest to that, and is rough. In the coupling, a split-off band counts by its Boltzmann factor at 300 K, or is left out if it's over 0.04 eV away and flat in some direction. A polaron's mass is the conductivity mass times the factor that Feynman's whole solution gives for the ellipsoid that best fits its band.", "With so narrow a calculated gap, ε∞ and a light band's mass can be far off, and the polarons' values with them.", "The remaining notes are on the crystal's structure and ground state.", "The crystal lies 11 meV per atom above another structure of this formula, one from the Materials Project in space group I4_1/amd."]}, "run_times": {"this_property": ["r²SCAN DFPT Γ-point phonons, permittivity and Born charges with their ground state (4 atoms, 338 k-points, further k-points of its own for the field's response): 26 s on 4 vCPUs (AMD EPYC).", "r²SCAN single point with band energies, 2 runs (4 atoms, 196 k-points): 7 s (bands at 98 k-points) and 7 s (bands at 56 k-points) on 4 vCPUs (AMD EPYC).", "Together these used 2.7 vCPU-minutes."]}}